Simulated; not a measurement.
{"formula": "La2Au3Si", "space_group": "Fmmm", "property": "plasma frequency and Fermi velocity", "method": {"name": "r²SCAN", "program": "The DFT code and BoltzTraP2 26.3.1", "known_error": "In our tests on 28 metals, its plasma frequencies missed the measured ones by 13% in the median and were mostly too high, most of all in the magnets Fe and FeSn, at 1.7 and 2.6 times the measured."}, "notes": ["BoltzTraP2 interpolated the bands from 2293 irreducible k-points. The sums over the Fermi surface are at 300 K, without spin–orbit coupling. The plasma frequency is Drude's, unscreened. All electrons are taken to have one mean free path λ, which isn't calculated. Correlations that make electrons heavier are left out."], "structure": {"cell": {"a": 7.885, "b": 9.159, "c": 15.86}, "sites": [["La", "8f", 0.25, 0.25, 0.25], ["La", "8g", 0.2355, 0, 0], ["Au", "8i", 0, 0, 0.1758], ["Au", "16m", 0, 0.2355, 0.4126], ["Si", "8i", 0, 0, 0.3354]], "relaxed_in": "r²SCAN", "starting_structure": "a calculated one from the Alexandria database"}, "values": {"plasma_frequency_eV": 2.96, "rms_fermi_velocity_1e5_m_per_s": 3.72, "resistivity_times_mean_free_path_1e-16_ohm_m2": 24.6, "lowest_plasma_frequency_eV": 2.5, "highest_plasma_frequency_eV": 3.2, "resistivity_times_mean_free_path_along_best_axis_1e-16_ohm_m2": 22.3, "resistivity_times_mean_free_path_along_worst_axis_1e-16_ohm_m2": 27.8}, "ground_state": {"method": "r²SCAN", "program": "dft", "energy_above_hull_meV_per_atom": 15, "magnetic_order": "none"}, "notes_on_the_results": {"notes": ["The plasma frequency is 3.20 eV along c, 3.12 along b and 2.50 along a, with a root mean square of 2.96. On their own k-mesh, these sums have 0.58 states per eV and atom at the Fermi level.", "The resistivity times λ is 22.3 × 10⁻¹⁶ Ω m² along b, 24.3 along c and 27.8 along a, with a harmonic mean of 24.6."]}, "run_times": {"this_property": ["r²SCAN single point with band energies, 10 runs (12 atoms, 189 k-points): from 15 s (bands at 56 k-points) to 70 s (bands at 1,146 k-points) on 16 vCPUs (AMD EPYC), summing to 7.6 min.", "BoltzTraP2, band interpolation and Boltzmann transport, 5 runs (12 atoms, 6 bands): from 2 s (56 irreducible k-points) to 28 s (2,293 irreducible k-points) on 4 vCPUs (Intel Xeon), summing to 44 s.", "Together these used 2.1 vCPU-hours."]}}